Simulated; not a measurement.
{"formula": "RbAsO2", "space_group": "Pbcm", "property": "relaxed structure and formation energy", "method": {"name": "r²SCAN", "program": "dft", "known_error": "On oxides and halides in our tests, it missed measured formation enthalpies by 0.07 eV per atom and volumes by 1% on average. Its competing phases and elements may have used any of our builds. Put on one zero, their energies agreed within 0.13 meV per atom in nine of ten, but about one magnetic run in fifty ended in another state."}, "notes": ["A learned potential took the relaxation's first steps, and DFT finished it. No distortion of lower symmetry was looked for, except any that an order of spins or orbitals brings, so the crystal may be unstable against one.", "The hull is built from a list of measured and predicted phases of these elements, in the same method. Most of those were relaxed by a learned potential and then loosely by DFT, which in a few left the potential's cell as it was.", "A label such as O1 counts that element's sites, in the structure's order.", "The formation energy is relative to bcc Rb, black As (not its usual form) and O₂ molecules.", "The gap in r²SCAN is typically 20 to 30% too narrow, by our tests."], "structure": {"cell": {"a": 7.433, "b": 7.807, "c": 5.486}, "sites": [["Rb", "4d", 0.139, 0.1011, 0.25], ["As", "4d", 0.3494, 0.6357, 0.25], ["O", "4c", 0.7688, 0.25, 0], ["O", "4d", 0.2236, 0.4558, 0.25]], "relaxed_in": "r²SCAN", "before_relaxation": {"source": "a measured one from the Crystallography Open Database", "space_group": "Pbcm", "cell": {"a": 7.297, "b": 7.752, "c": 5.411}, "sites": [["Rb", "4d", 0.1385, 0.1033, 0.25], ["As", "4d", 0.3537, 0.6365, 0.25], ["O", "4c", 0.766, 0.25, 0], ["O", "4d", 0.233, 0.4545, 0.25]]}}, "values": {"formation_energy_eV_per_atom": -1.642, "energy_above_hull_meV_per_atom": 0, "cohesive_energy_eV_per_atom": 3.97, "band_gap_eV": 4.31, "gap_is_direct": true, "least_direct_gap_eV": 4.31, "density_g_per_cm3": 4.01, "volume_Å3_per_atom": 19.9, "magnetic_order": "none", "dimensions_of_bonding": 3, "is_polar": false, "nearest_neighbours_Å": {"As–O": 1.69, "Rb–O": 2.84}, "neighbours": {"Rb": "8 O at 2.84 to 3.29 Å, 4 Rb (2 at 3.60 and 2 at 3.78 Å) and 4 As (1 at 3.64, 2 at 3.66 and 1 at 3.81 Å) [1 more As at 3.96 Å]", "As": "3 O (1 at 1.69 and 2 at 1.86 Å) and 4 Rb (1 at 3.64, 2 at 3.66 and 1 at 3.81 Å)", "O1": "2 As at 1.86 Å (124° apart) and 4 Rb (2 at 3.14 and 2 at 3.29 Å)", "O2": "1 As at 1.69 Å and 4 Rb (1 at 2.84, 2 at 2.85 and 1 at 2.92 Å)"}, "lowest_mixture_of_other_formulas": [{"formula": "Rb4As2O7", "space_group": "P1", "share_of_atoms": 0.65, "formation_energy_eV_per_atom": -1.809, "structure_is_by_analogy": true}, {"formula": "Rb3As5O9", "space_group": "P31m", "share_of_atoms": 0.283, "formation_energy_eV_per_atom": -1.524, "structure_is_by_analogy": true}, {"formula": "As", "share_of_atoms": 0.067}], "energy_above_that_mixture_meV_per_atom": -35}, "measured": ["Measured at an unlisted temperature: a = 7.297 Å, b = 7.752 Å and c = 5.411 Å (Zeitschrift für Naturforschung B 58, 620, 2003; COD 7222741). The relaxed volume is 4.0% larger. In the measured cell, the relaxed fractional coordinates put every atom within 0.07 Å of its measured place.", "Measured: volume 19.13 Å³/atom (diffraction)."], "notes_on_the_results": {"notes": ["Through its 3 O, As shares corners with 2 As (As–O–As 124°). That count leaves out Rb.", "Learned potentials relaxed some other structures of this formula and put them higher, and DFT didn't calculate them. The nearest is in space group C2/c, and is estimated to lie about 65 meV per atom higher.", "The relaxed crystal is itself among the listed phases, one from the Materials Project, and the Materials Project or the COD lists a sample in its space group.", "No moments survive from a start with parallel spins.", "The band gap is direct, at the zone-boundary point k = (0.5, 0, 0.5). The conduction bands are as low at the zone-boundary point k = (0, 0, 0.5), to within 0.01 eV. Here k is in the reciprocal axes of the conventional cell."]}, "run_times": {"relaxation_and_ground_state": ["r²SCAN single point, 2 runs (16 atoms): 14 s (36 k-points, spin-polarised) and 17 s (120 k-points) on 4 vCPUs (AMD EPYC).", "r²SCAN relaxation (16 atoms, 36 k-points, 9 steps): 18 s on 4 vCPUs (AMD EPYC).", "r²SCAN single point with band energies (16 atoms, 45 k-points, bands at 55 k-points): 7 s on 16 vCPUs (AMD EPYC).", "r²SCAN single point with band energies, 2 runs (16 atoms, 45 k-points): 15 s (bands at 17 k-points) and 16 s (bands at 27 k-points) on 4 vCPUs (AMD EPYC).", "Together these used 7.2 vCPU-minutes."]}}